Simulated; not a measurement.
{"material": "amorphous Si₆₆Ti₂₅Sr₉ oxide", "nominal_atomic_percent": {"O": 65.64, "Si": 22.68, "Sr": 3.09, "Ti": 8.59}, "how_its_cells_were_made": "The learned potential PET-MAD-S 1.6 cooled 6 melts of about 100 atoms (starting temperature 3800 to 4300 K) at 83 to 94 K/ps, with its pressure corrected to DFT's, to 45% of their starting temperature, and then to 300 K in a few ps. VASP, in r²SCAN+rVV10 without spin, then relaxed each glass's atoms and volume at 0 K. Springs kept the hot anions from pairing. So fast a quench leaves more disorder than a real glass has, and the composition may really crystallise or unmix.", "cell": "Number 6 of 6. One cell's values scatter about the glass's.", "atoms_in_the_cell": {"O": 67, "Si": 23, "Sr": 3, "Ti": 9}, "structure": {"method": "A learned potential's quench, last relaxed in r²SCAN+rVV10 by our DFT code.", "cubic_cell_side_angstrom": 11.213, "positions_angstrom": {"O": [[6.94, 2.8, 9.51], [2.16, 9.42, 3.73], [4.33, 4.75, 1.71], [4.31, 0.89, 7.34], [2.13, 9.97, 10.07], [10.05, 9.4, 10.51], [9.55, 6.95, 3.41], [5.95, 7.19, 5.59], [5.17, 7.54, 3.07], [8.55, 4.46, 3.2], [6.18, 2.63, 2.79], [4.71, 9.42, 4.85], [4.94, 6.94, 0.52], [1.86, 0.45, 8.21], [8.14, 9.6, 3.57], [8.56, 7.08, 6.09], [6.01, 10.71, 2.39], [6.92, 8.53, 1.37], [9.95, 4.93, 5.5], [8.71, 2.65, 5.05], [7.52, 5.29, 10.19], [1.54, 1.61, 5.68], [1.73, 8.17, 8.11], [3.39, 7.28, 5.04], [8.48, 10.46, 1.14], [1.83, 5.64, 8.67], [6.96, 6.02, 2.04], [4.01, 9.64, 0.62], [8.01, 1.23, 2.91], [9.28, 7.22, 0.62], [0.18, 4.11, 10.02], [0.74, 7.02, 4.71], [10.48, 1.99, 3.03], [3.69, 3.15, 6.14], [0.2, 3.94, 7.46], [10.11, 9.01, 5.33], [10.51, 5.04, 1.28], [2.27, 2.95, 8.68], [1.38, 0.43, 2.64], [2.63, 7.48, 11.02], [3.53, 0.35, 4.39], [11.01, 6.54, 7.25], [7.33, 4.86, 5.58], [0.46, 2.77, 0.9], [8.67, 7.43, 9.28], [2.43, 6.63, 2.67], [2.48, 9.96, 6.27], [2.32, 4.99, 4.83], [3.05, 2.92, 3.56], [6.77, 6.26, 7.84], [6.67, 1.13, 0.5], [10.65, 0.51, 0.57], [3.74, 1.13, 1.17], [4.96, 4.59, 4.25], [1.93, 4.92, 0.5], [8.91, 2.48, 0.98], [4.29, 9.67, 8.35], [10.76, 9.82, 2.97], [9.05, 5.0, 8.08], [5.03, 0.42, 10.0], [1.41, 9.34, 1.23], [9.56, 0.23, 4.76], [11.15, 7.12, 9.86], [4.97, 4.6, 10.02], [6.72, 3.67, 0.78], [8.72, 0.4, 9.99], [6.63, 0.07, 8.2]], "Si": [[8.03, 6.01, 8.87], [10.37, 1.93, 1.39], [6.4, 4.09, 10.42], [2.18, 6.5, 4.28], [0.44, 4.34, 0.41], [9.64, 9.95, 4.13], [7.38, 9.87, 2.15], [4.85, 7.81, 4.61], [9.21, 1.57, 3.94], [9.47, 10.76, 11.14], [5.97, 7.29, 1.68], [5.03, 11.11, 8.42], [7.33, 2.23, 1.58], [1.12, 10.04, 2.64], [8.6, 4.25, 4.78], [1.18, 4.13, 8.74], [7.15, 6.36, 6.23], [3.56, 3.95, 4.75], [0.82, 6.95, 8.51], [10.32, 5.05, 7.09], [9.78, 7.8, 10.43], [2.57, 9.07, 0.12], [3.17, 10.02, 4.85]], "Sr": [[4.37, 6.71, 9.24], [5.91, 0.84, 4.49], [1.96, 1.17, 10.67]], "Ti": [[7.02, 1.05, 9.79], [5.8, 4.44, 2.57], [2.41, 9.92, 8.13], [2.7, 1.83, 7.14], [4.93, 0.04, 0.8], [2.12, 1.47, 3.97], [9.06, 5.97, 1.99], [10.18, 7.23, 5.1], [3.18, 6.1, 1.12]]}}, "density": {"method": "The volume that VASP's r²SCAN+rVV10 gave after the learned potential's quench.", "known_error": "It was 4% from the measured density (root mean square) in 45 oxide glasses and dense films.", "g_per_cm3": 2.84}, "thermal_conductivity": {"method": "Calculated by the harmonic theory of Allen and Feldman, in r²SCAN+rVV10 without spin, by our plane-wave PAW DFT code. That relaxed the cell's atoms again at its volume, to 0.003 eV/Å, and found its force constants by perturbation theory, at 500 eV and Γ. They were interpolated to 4×4×4 wavevectors, with the long-ranged forces of the Born charges. A mode's diffusivity sums its couplings to the others by the heat flux, and we gave that sum's delta function a Gaussian's standard deviation of 1.4 meV, which is four spacings of the lower half of the modes. The modes have Bose–Einstein statistics, and the structure is frozen at every temperature. Anharmonicity, the long free paths of sound waves, any electrons' heat and a film's interfaces are left out.", "known_error": "It usually reads low, and it failed its check on films. For about 55 bulk oxide glasses at room temperature, it gave a median 0.8 of the measured value, and 0.65 to 1.1 for eight in ten. About a quarter of those were measured as diffusivities, which we multiplied by our own heat capacities. For 19 oxide and nitride films the median was 0.8 too, but that range was 0.5 to 1.6, and it predicted the changes between one laboratory's films no better than assuming none. In–Zn and In–Ga–Zn oxides read 0.45 to 0.75, and no oxide of Hf or Zr could be checked. Other temperatures are nearly unchecked, and the cold values can be much lower still, as Si₃N₄'s was at 100 K.", "at_300_k_w_per_m_k": 0.827, "along_x_y_and_z_at_300_k_w_per_m_k": [0.749, 0.941, 0.79], "by_temperature_w_per_m_k": {"100 K": 0.413, "150 K": 0.572, "200 K": 0.684, "250 K": 0.765, "300 K": 0.827, "400 K": 0.912, "500 K": 0.966, "600 K": 1.0}}, "dielectric_response": {"method": "Perturbation theory in r²SCAN+rVV10 by our DFT code, on a shifted 2×2×2 mesh, with the ions' part from the harmonic modes at Γ. One soft mode can dominate that part in a cell.", "known_error": "These weren't themselves checked against measurements. In 356 oxide cells both constants were a median 2% above those of a method in VASP, whose static constant erred by about 25% against measured oxides. That one was 1.6 to 1.8 times too high for five of nine films with much La or Zr, and only 0.4 to 0.6 of the four highest measured constants, those of Nb₂O₅, SrTa₂O₆, LaLuO₃ and a bismuth borate.", "electronic_dielectric_constant": 2.82, "static_dielectric_constant": 7.53, "mean_born_charges_e": {"O": -1.85, "Si": 3.42, "Sr": 2.53, "Ti": 4.17}}, "run_times": ["r²SCAN+rVV10 relaxation, perturbation theory with a field and Allen–Feldman sums in our DFT code (102 atoms): 450 s on 16 vCPUs (AMD EPYC)."]}